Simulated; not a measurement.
{"formula": "BaMg6Sn2", "space_group": "P4/mmm", "property": "electric field gradients and quadrupole couplings", "method": {"name": "r²SCAN", "program": "dft", "known_error": "In our tests on 74 crystals, 83 quadrupole couplings of various elements lay typically 10% from the measured ones, and within 25% four times in five, though small ones can be far off."}, "notes": ["Spin–orbit coupling is left out, which can move the gradients at and beside Sn. In our tests it moved some heavy elements' by next to nothing, and Bi's in Bi₂Se₃ by over half."], "caution": "Some of these results are doubtful; see the notes after them.", "structure": {"cell": {"a": 4.76, "c": 10.583}, "sites": [["Ba", "1a", 0, 0, 0], ["Mg", "1b", 0, 0, 0.5], ["Mg", "1d", 0.5, 0.5, 0.5], ["Mg", "4i", 0, 0.5, 0.302], ["Sn", "2h", 0.5, 0.5, 0.1435]], "relaxed_in": "r²SCAN", "starting_structure": "a calculated one from the Alexandria database"}, "values": {"sites": null}, "ground_state": {"method": "r²SCAN", "program": "dft", "energy_above_hull_meV_per_atom": 28, "magnetic_order": "none"}, "notes_on_the_results": {"notes": ["The gradients are for atoms at rest. Vzz is the tensor's principal value of largest size, in 10²¹ V/m², and η its asymmetry. C_Q is the size of eQVzz/h, for ²⁵Mg, which has spin 5/2 and Q = +199 mb (Stone, IAEA, INDC(NDS)-0833, 2021). A site's number counts its element's sites in the structure's order. None is given as a value, since a gradient at Mg didn't settle.", "At Mg1, Vzz = −0.64 along c and η = 0, so ²⁵Mg has C_Q = 3.09 MHz and its highest NQR line at 0.926 MHz.", "The gradient at Mg2 didn't settle, since its Vzz of about +0.20 changes by 0.07 on a coarser mesh of k-points.", "At Mg3, Vzz = ±0.80 and η = 0.97, so ²⁵Mg has C_Q = 3.83 MHz and its highest NQR line at 1.02 MHz.", "Vzz at other sites: Ba +2.90, Sn +18.0.", "At another element's site that isn't called unsure, a coarser mesh of k-points may change the gradient by up to a quarter, or by 0.04 × 10²¹ V/m² where it is small."]}, "run_times": {"this_property": ["r²SCAN single point with electric field gradients (9 atoms, 1,620 k-points): 9 s on 16 vCPUs (AMD EPYC).", "r²SCAN single point with electric field gradients (9 atoms, 768 k-points): 22 s on 4 vCPUs (AMD EPYC).", "Together these used 3.9 vCPU-minutes."]}}